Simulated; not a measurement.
{"formula": "Ca3Ni7Zn2", "space_group": "R-3m", "property": "optical response and colour of a metal", "method": {"name": "r²SCAN", "program": "our DFT code", "known_error": "In our tests on 21 metals, its reflectance near 633 nm missed the measured one by 4 percentage points in the median, but by 19 to 28 in copper, TiN and AuAl₂, and in an earlier test by 38 in VN."}, "notes": ["The spectrum is that of independent particles, without local fields or spin–orbit coupling. The free electrons' damping isn't calculated, but taken as 0.1 eV. The transitions between bands are smeared by 0.1 eV, and their lifetimes, which would smooth peaks and dips, are left out.", "A reflectance is a flat surface's at normal incidence, and the colour is that of its mirror reflection in daylight. They and ε are means over polarisations. The film is free-standing and has that mean ε, and the sunlight is AM1.5G. The sphere is far smaller than the wavelength, and a value for a range is a mean over photon energy. The dip is the lowest clear local minimum from 390 to 750 nm, and its place is only rough.", "The lowest plasmon is taken as the first energy at which ε₁ rises through zero with an ε₂ under 2, or under 5 if that zero is sharp. The strongest peak of energy loss can lie far higher. Over 8 eV ε₁ often grazes zero, so the plasmon can be many eV wide, and another zero could have counted. Its energy hasn't been tested against measurement."], "structure": {"cell": {"a": 5.072, "c": 23.856}, "sites": [["Ca", "3a", 0, 0, 0], ["Ca", "6c", 0, 0, 0.1405], ["Ni", "3b", 0, 0, 0.5], ["Ni", "18h", 0.165, 0.835, 0.4156], ["Zn", "6c", 0, 0, 0.3328]], "relaxed_in": "r²SCAN", "starting_structure": "a calculated one from the Alexandria database"}, "values": {"unscreened_plasma_energy_of_free_electrons_eV": 2.61, "least_unscreened_plasma_energy_over_polarisations_eV": 2.4, "polarisation_of_plasmon_and_onset": "across c", "lowest_plasmon_eV": 11.56, "interband_onset_eV": null, "reflectance_percent": {"450 nm": 49, "550 nm": 58, "633 nm": 60, "650 nm": 60}, "permittivity_at_633_nm": {"ε1": -6.8, "ε2": 16}, "dip_in_reflectance": {"wavelength_nm": 390, "reflectance_percent": 39}, "interband_ε2": {"0.5 eV": 82, "0.75 eV": 63, "1 eV": 50, "1.25 eV": 38, "1.5 eV": 23, "2 eV": 16, "3 eV": 8.1, "5 eV": 4.9}, "plasmonic_quality_−ε1/ε2_at_633_nm": 0.42, "colour_CIELAB": {"L*": 81, "a*": -2, "b*": 9, "C*": 9}, "sunlight_absorbed_by_an_opaque_piece_percent": 38, "daylight_through_a_10_nm_film_percent": 30, "width_of_hyperbolic_range_eV": 0.0, "absorption_of_a_small_sphere_in_water_um2_per_um3": {"400 to 700 nm": 23, "700 to 1350 nm": 4.8}, "mean_interband_ε2_from_800_to_2500_nm": 49}, "ground_state": {"method": "r²SCAN", "program": "our DFT code", "energy_above_hull_meV_per_atom": 0, "magnetic_order": "none"}, "repeats": [{"of": "a metal's optical spectrum", "report": ["Where the record gives no value, any figure that this repeat has for it isn't a value either.", "Optical spectrum by independent particles, in VASP with r²SCAN, on the structure that r²SCAN relaxed in our DFT code, without local fields or spin–orbit coupling. It takes from our DFT code what the highest bands add to ε₁. The free electrons' damping isn't calculated, but taken as 0.1 eV. VASP smears the transitions by 0.25 eV, against 0.1 in our DFT code, so more of the lowest ones' absorption can show at 0.5 eV.", "The free electrons' plasma energy is 2.68 eV. The mean ε₁ first rises through zero at 0.23 eV, but with an ε₂ of 153 that is too damped to count as a plasmon. The lowest zero that is sharp, or has little loss, is the plasmon at 9.62 eV. Along no principal axis does ε₁ rise through zero within 10% of 9.62 eV, so that plasmon belongs to the mean ε alone.", "The transitions between bands give a mean ε₂ of 90 at 0.5 eV, 50 at 1 eV, 16 at 2 eV, 8.5 at 3 eV and 5.0 at 5 eV. It is already over 1 at 0.3 eV, the lowest energy that is looked at, so no onset is given. A clear window, in which it stays under 1 just above the plasmon, is looked for only where the plasmon lies under 5 eV.", "At 633 nm (1.96 eV) the mean ε is −7.4 + 16i, so that −ε₁/ε₂ is 0.45, and a flat surface reflects 61%, as a mean over polarisations. By axis it reflects 58% across c and 67% along c, a contrast of 9 points.", "It reflects 49% at 450 nm, 58% at 550 nm and 62% at 650 nm, with a dip to 41% at 392 nm. In daylight that is a lightness L* of 81, with a* = −1 (red is positive and green negative) and b* = 9 (yellow is positive and blue negative), for a chroma of 9.", "An opaque piece absorbs 38% of sunlight (AM1.5G), and a free film 10 nm thick, with its ε averaged over directions, would pass 30% of daylight.", "A sphere of it in water, far smaller than the wavelength, has a cross-section for absorption, in μm² for each μm³, of 23 from 400 to 700 nm and 4.6 from 700 to 1350 nm, as means over photon energy. It has no strong, clear peak between 0.5 and 5 eV, but rises to 108 by 5 eV. The sphere's plasmon needs ε₁ near −3.5 and a small ε₂.", "From 800 to 2500 nm the transitions between bands give a mean ε₂ of 51. Within that range their ε₂ is 90 at 0.5 eV, 66 at 0.75 eV, 50 at 1 eV, 37 at 1.25 eV and 25 at 1.5 eV.", "From 3.12 eV to 3.35 eV, ε₁ is negative for one polarisation and positive for another, and that is the widest of several such stretches. But to count as hyperbolic it has to be larger in size than ε₂ in both, and no such range is 0.05 eV wide. Within that stretch it comes nearest at 3.22 eV, where ε is 0.24 + 9.3i across c and −0.99 + 9.6i along c.", "These values are from the mean of the spectra on several k-meshes, whose plasma energies are 2.6, 2.7 and 2.7 eV."]}], "notes_on_the_results": {"notes": ["The free electrons' plasma energy is 2.61 eV (2.7 across c and 2.4 along c). The plasmon is given for light polarised across c, where the crystal conducts best. That polarisation's ε₁ first rises through zero at 0.91 eV, but with an ε₂ of 43 that is too damped to count as a plasmon. The lowest zero that is sharp, or has little loss, is the plasmon at 11.56 eV.", "Up to 8 eV, the mean ε₂ of the transitions between bands has a local peak of 11 at 3.4 eV. For light polarised across c, the ε₂ of the transitions between bands is already over 1 at 0.3 eV, the lowest energy that is looked at, so no onset is given. A clear window, in which it stays under 1 just above the plasmon, is looked for only where the plasmon lies under 5 eV.", "At 633 nm, depending on the polarisation, it reflects 57% across c and 66% along c, a contrast of 10 points by the unrounded values.", "Between 0.5 and 5 eV, a small sphere of it in water absorbs with its most prominent peak at 2.93 eV, where its cross-section for each volume is 36 μm² per μm³ and ε is −3.0 + 8.0i for the polarisation that absorbs most. By 5 eV that cross-section has risen further, to 110. The sphere's plasmon needs ε₁ near −3.5 and a small ε₂.", "From 3.03 eV to 3.22 eV, ε₁ is negative for one polarisation and positive for another, and that is the widest of several such stretches. But to count as hyperbolic it has to be larger in size than ε₂ in both, and no such range is 0.05 eV wide. Within that stretch it comes nearest at 3.14 eV, where ε is 0.83 + 8.8i across c and −0.79 + 8.5i along c."]}, "run_times": {"this_property": ["Our DFT code, r²SCAN single point with independent-particle optics (12 atoms, 392 k-points, 196 bands, k·p interpolation between the k-points): 2.9 min on 4 vCPUs (AMD EPYC)."]}}